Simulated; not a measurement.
{"formula": "Rb2PbMgCl6", "space_group": "Fm-3m", "property": "effective masses", "method": {"name": "r²SCAN+rVV10 without spin–orbit coupling or phonons, as the bare bands' conductivity masses, averaged over each edge's carriers at 300 K", "program": "The DFT code and BoltzTraP2 26.3.1", "known_error": "Without spin–orbit coupling, masses in compounds of Tl, Pb, Bi, Po or At can be far off, and in our tests on two lead chalcogenides were about four times the measured ones or more."}, "notes": ["The distance to the next band is the least at one k-point, among the states within 0.1 eV of the edge.", "Spin–orbit coupling on its heavy atoms can change the masses markedly.", "The remaining notes are on the crystal's structure and ground state.", "Without spin–orbit coupling, the gap in r²SCAN+rVV10 of a halide of Tl or Pb is typically about 10% too narrow.", "With spin–orbit coupling a gap in r²SCAN+rVV10 is usually too narrow, so it needn't be nearer the real one than the gap without."], "caution": "Some of these results are doubtful; see the notes after them.", "values": {"electron_mass_mₑ": 0.5, "electron_density_of_states_mass_mₑ": 1.3, "effective_density_of_conduction_states_at_300_K_per_cm3": 3.8e+19, "conduction_bottom_at": "L", "distance_to_the_next_conduction_band_eV": 1.06, "hole_mass_mₑ": 1.7, "hole_density_of_states_mass_mₑ": 7.7, "effective_density_of_valence_states_at_300_K_per_cm3": 5.3e+20, "valence_top_at": "W", "distance_to_the_next_valence_band_eV": 0.55}, "structure": {"cell": {"a": 10.564}, "sites": [["Rb", "8c", 0.25, 0.25, 0.25], ["Pb", "4a", 0, 0, 0], ["Mg", "4b", 0.5, 0.5, 0.5], ["Cl", "24e", 0.2658, 0, 0]], "relaxed_in": "r²SCAN+rVV10", "starting_structure": "a calculated one from the Alexandria database"}, "ground_state": {"method": "r²SCAN+rVV10", "program": "dft", "energy_above_hull_meV_per_atom": 47, "magnetic_order": "none"}, "notes_on_the_results": {"notes": ["With spin–orbit coupling the conduction bottom is at Γ, so the electrons' masses may differ from these."]}, "run_times": {"this_property": ["r²SCAN+rVV10 single point with band energies, 3 runs (10 atoms, 3×3×3 k-mesh): from 7 s (bands at 1 k-point) to 9 s (bands at 16 k-points) on 4 vCPUs (Intel Xeon), summing to 24 s.", "r²SCAN+rVV10 single point with band energies, 4 runs (10 atoms, 3×3×3 k-mesh): from 7 s (bands at 233 k-points) to 16 s (bands at 320 k-points) on 16 vCPUs (Intel Xeon), summing to 43 s.", "BoltzTraP2, band interpolation and Boltzmann transport (10 atoms, 4 bands, 313 irreducible k-points): 7 s on 4 vCPUs (Intel Xeon).", "Together these used 14 vCPU-minutes."]}}